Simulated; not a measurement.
{"formula": "Hf2CuGa3", "space_group": "Cm", "property": "optical response and colour of a metal", "method": {"name": "r²SCAN", "program": "dft", "known_error": "In our tests on 21 metals, its reflectance near 633 nm missed the measured one by 4 percentage points in the median, but by 19 to 28 in copper, TiN and AuAl₂, and in an earlier test by 38 in VN."}, "notes": ["The spectrum is that of independent particles, without local fields or spin–orbit coupling. The free electrons' damping isn't calculated, but taken as 0.1 eV. The transitions between bands are smeared by 0.1 eV, and their lifetimes, which would smooth peaks and dips, are left out.", "A reflectance is a flat surface's at normal incidence, and the colour is that of its mirror reflection in daylight. They and ε are means over polarisations. The film is free-standing and has that mean ε, and the sunlight is AM1.5G. The sphere is far smaller than the wavelength, and a value for a range is a mean over photon energy.", "The lowest plasmon is taken as the first energy at which ε₁ rises through zero with an ε₂ under 2, or under 5 if that zero is sharp. The strongest peak of energy loss can lie far higher. Over 8 eV ε₁ often grazes zero, so the plasmon can be many eV wide, and another zero could have counted. Its energy hasn't been tested against measurement."], "caution": "The crystal's structure or ground state is in some doubt; see the notes after the results.", "values": {"unscreened_plasma_energy_of_free_electrons_eV": 3.7, "least_unscreened_plasma_energy_over_polarisations_eV": 3.06, "polarisation_of_plasmon_and_onset": "in the direction in which the crystal conducts best", "lowest_plasmon_eV": 16.35, "interband_onset_eV": null, "reflectance_percent": {"450 nm": 49, "550 nm": 47, "633 nm": 48, "650 nm": 48}, "permittivity_at_633_nm": {"ε1": 5.4, "ε2": 18}, "interband_ε2": {"0.5 eV": 49, "0.75 eV": 36, "1 eV": 33, "1.25 eV": 23, "1.5 eV": 21, "2 eV": 17, "3 eV": 17, "5 eV": 14}, "colour_CIELAB": {"L*": 74, "a*": 2, "b*": -2, "C*": 3}, "sunlight_absorbed_by_an_opaque_piece_percent": 47, "daylight_through_a_10_nm_film_percent": 25, "width_of_hyperbolic_range_eV": 0.0, "absorption_of_a_small_sphere_in_water_um2_per_um3": {"400 to 700 nm": 12, "700 to 1350 nm": 5.7}, "mean_interband_ε2_from_800_to_2500_nm": 31}, "structure": {"cell": {"a": 9.849, "b": 4.072, "c": 6.477, "beta": 130.9}, "sites": [["Hf", "2a", 0, 0, 0], ["Hf", "2a", 0.0971, 0, 0.6017], ["Cu", "2a", 0.3816, 0, 0.1953], ["Ga", "2a", 0.388, 0, 0.5972], ["Ga", "2a", 0.6946, 0, 0.4135], ["Ga", "2a", 0.7198, 0, 0.0149]], "relaxed_in": "r²SCAN", "starting_structure": "a calculated one from the Materials Project"}, "ground_state": {"method": "r²SCAN", "program": "dft", "energy_above_hull_meV_per_atom": 0, "magnetic_order": "none"}, "notes_on_the_results": {"notes": ["The free electrons' plasma energy is 3.70 eV (4.4 along c, 3.6 perpendicular to the bc plane and 3.1 along b). The plasmon is given for light polarised in the direction in which the crystal conducts best. That polarisation's ε₁ first rises through zero at 1.55 eV, but with an ε₂ of 18 that is too damped to count as a plasmon. The lowest zero that is sharp, or has little loss, is the plasmon at 16.35 eV.", "For light polarised in the direction in which the crystal conducts best, the ε₂ of the transitions between bands is already over 1 at 0.3 eV, the lowest energy that is looked at, so no onset is given. A clear window, in which it stays under 1 just above the plasmon, is looked for only where the plasmon lies under 5 eV.", "At 633 nm, depending on the polarisation, the reflectance runs from 45 to 50%, a contrast of 5 points.", "The absorption of a small sphere of it in water has no strong, clear peak between 0.5 and 5 eV, but rises to 36 μm² per μm³ by 5 eV. The sphere's plasmon needs ε₁ near −3.5 and a small ε₂.", "From 0.74 eV to 1.55 eV, ε₁ is negative for one polarisation and positive for another, and that is the widest of several such stretches. But to count as hyperbolic it has to be larger in size than ε₂ in both, and no such range is 0.05 eV wide. Within that stretch it comes nearest at 1.28 eV, where ε is −7.1 + 24i at 3° from c and 6.4 + 22i nearly perpendicular to the bc plane.", "The remaining notes are on the crystal's structure and ground state.", "Learned potentials relaxed some other structures of this formula and put them higher, and DFT didn't calculate them, so one may still be lower."]}, "run_times": {"this_property": ["r²SCAN single point with independent-particle optics (6 atoms, 648 k-points, 40 empty bands, k·p interpolation between the k-points): 63 min on 4 vCPUs (Intel Xeon Platinum 8259CL)."]}}